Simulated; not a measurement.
{"formula": "YbAuBi", "space_group": "P6_3mc", "property": "phonon-limited electrical resistivity", "method": {"name": "Harmonic phonons and their coupling to the electrons by linear response in r²SCAN, without spin–orbit coupling, and then the Boltzmann equation, whose result our own script scales to the converged plasma energy", "program": "dft", "known_error": "In our tests it gave 0.35 to 1.6 times the measured resistivities of 37 compounds, and typically 0.85 times, but no crystal in those tests has f electrons among its bands."}, "notes": ["The mesh of phonons stands for a supercell 19 Å wide. The electrons' smearing of 0.4 eV, with which the phonons were calculated, can hide a weak charge-density wave. For the sums over the Fermi surface, the phonons and their coupling were interpolated onto a much denser mesh.", "The resistivity that is given without an axis is the inverse of the conductivity's mean over directions, the mean free path is a mean too, and the plasma energy a root mean square.", "In our tests on 20 superconductors, λ in r²SCAN was typically 1.5 times the value inferred from experiment.", "The remaining notes are on the crystal's structure and ground state.", "A real form can lie above another if it is made at high pressure or temperature. DFT can also misrank two forms, as r²SCAN puts rutile above anatase, and hcp Co above bcc.", "r²SCAN binds trivalent Yb too weakly, by about 0.6 eV for each Yb atom beyond its usual error, and divalent YbCl₂ by 0.4, in our tests against measurement."], "caution": "Some of these results are doubtful; see the notes after them.", "values": {"resistivity_300K_microohm_cm": 87, "resistivity_by_axis_300K_microohm_cm": {"a": 77, "c": 110}, "resistivity_rise_300K_percent_per_K": 0.34, "resistivity_77K_microohm_cm": 20, "resistivity_of_8nm_wire_along_best_of_three_axes_300K_microohm_cm": null, "current_weighted_mean_free_path_300K_nm": 13, "drude_lifetime_300K_fs": 19, "electronic_thermal_conductivity_by_wiedemann_franz_300K_W_per_m_K": 8.5, "plasma_energy_eV": 1.7, "plasma_energy_by_axis_eV": {"a": 1.9, "c": 1.5}, "root_mean_square_fermi_speed_1e6_m_per_s": 0.32, "states_of_both_spins_at_fermi_level_per_eV_per_atom": 0.29, "electron_phonon_coupling_lambda": 0.27, "transport_electron_phonon_coupling": 0.27, "phonon_energy_below_which_half_of_the_transport_coupling_lies_meV": 5.1, "phonon_energy_below_which_half_of_the_resistivity_at_77K_lies_meV": 4.8}, "structure": {"cell": {"a": 4.769, "c": 7.71}, "sites": [["Yb", "2a", 0, 0, 0], ["Au", "2b", "1/3", "2/3", 0.1679], ["Bi", "2b", "1/3", "2/3", 0.7754]], "relaxed_in": "r²SCAN+rVV10", "starting_structure": "a calculated one from the Materials Project"}, "ground_state": {"method": "r²SCAN+rVV10", "program": "dft", "energy_above_hull_meV_per_atom": 56, "magnetic_order": "none"}, "notes_on_the_results": {"notes": ["The ground state is a semimetal, whose bands overlap by under 0.5 eV, so the values depend strongly on where the functional puts the bands' edges. Two such crystals that we compared with measurements got only about a third of their measured resistivities.", "The values aren't for the structure given, but for the one to which it relaxes again in r²SCAN without dispersion forces, where its volume is 2.4% larger.", "In μΩ cm, the resistivity is 1207 times the transport coupling, λ_tr, over the square of the plasma energy in eV, times 0.99 for how fully 300 K excites the phonons, and times 0.82 for the rest: the current favours the states that scatter least, and the bands change within kT of the Fermi level. The rise with temperature and the value at 77 K are by Ziman's formula, which at 77 K lay 10 to 80% above the full Boltzmann equation in our tests.", "A square wire 8 nm wide along the best of three directions at right angles would have 154 μΩ cm, if its walls scatter every electron diffusely. That isn't converged, so it isn't among the values.", "The mean free path isn't scaled to the converged plasma energy, and its convergence with the mesh for the Fermi surface wasn't checked. With an eighth of the points on the mesh for the Fermi surface, the resistivity comes out 14% lower, and changes by up to 15% along single directions, and the wire's differs by 55%. That is usually mostly the coarser mesh's own error, and no error bar. The full mesh's density of states is within 3% of the converged one. There were 2 runs, in which the phonons' mesh, the k-points and the Fermi surface's mesh stood for supercells of the following widths. At 14, 29 and 86 Å, the interpolated phonons lacked their usual correction, and λ was 0.26. The run at 19, 38 and 115 Å gave this result. At q = (0.5, 0, 0.5) in the reciprocal axes of the cell that is given, where a distortion would double the primitive cell, the phonons are merely interpolated, so an instability there could be missed. The usual correction of the interpolated phonons, from a finer mesh of k-points, couldn't be had, so they are interpolated plainly, which can put λ a fifth or more off.", "r²SCAN treats the f electrons of Yb as ordinary band electrons, which is wrong where they are nearly localised. Their repulsion, which is left out, makes them heavier and scatters the carriers, so the real resistivity may be several times higher. Semilocal functionals put Yb's filled 4f levels too high, which makes metals of some of its compounds that are really insulators, and this may be one. Spin–orbit coupling is left out, which may matter with Yb, Au and Bi.", "The remaining notes are on the crystal's structure and ground state.", "The crystal lies 56 meV per atom above another structure of this formula, one from our own calculations in space group F-43m.", "r²SCAN puts ytterbium's filled 4f states too high, which often closes a gap. In that functional the crystal's electrons nearly fill whole bands, so the real one may well be a semiconductor.", "Spin–orbit coupling takes the ground state's density of states at the Fermi level from 0.25 to 0.41 per eV per atom."]}, "run_times": {"this_property": ["r²SCAN single point, 2 runs (6 atoms): 5 s (75 k-points) and 24 s (847 k-points) on 4 vCPUs (Intel Xeon).", "r²SCAN relaxation (6 atoms, 320 k-points, 5 steps): 19 s on 4 vCPUs (Intel Xeon).", "r²SCAN DFPT electron–phonon coupling with its ground state, Boltzmann resistivity and Eliashberg equations, 2 runs (6 atoms): 66 min (144 k-points, 18-point q-mesh, 3,888-point fine k- and q-mesh) and 5.0 h (384 k-points, 48-point q-mesh, 10,368-point fine k- and q-mesh) on 60 vCPUs (Intel Xeon).", "Together these used 368 vCPU-hours."]}}